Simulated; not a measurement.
{"formula": "BaAu2GaSi", "space_group": "P4/nmm", "property": "Bader charges", "method": {"name": "r²SCAN, with Bader's analysis of the density", "program": "our DFT code", "known_error": "In our tests on over 100 crystals, our DFT code's and VASP's mean charges of an element differed by 0.01 e in the median, and by about 0.3 e at most, in perchlorates, where our DFT code's match a calculation with all the electrons."}, "notes": ["Sites are numbered by element in the order of the structure's list, and are given only where an element's atoms differ by 0.05 e or more.", "A Bader charge is not an oxidation state: in a salt it's usually smaller, and in an alloy it also counts how the atoms share the space.", "Our own script averages the atoms' charges, and gives any maximum of the density on a bond between two like atoms of a non-metal or metalloid to those atoms.", "Electrons between the atoms, as in an electride, count as an atom's unless the density has a maximum there.", "The values leave out spin–orbit coupling."], "structure": {"origin_choice": 2, "cell": {"a": 4.562, "c": 10.53}, "sites": [["Ba", "2c", 0.25, 0.25, 0.2475], ["Au", "2a", 0.75, 0.25, 0], ["Au", "2c", 0.25, 0.25, 0.6337], ["Ga", "2b", 0.75, 0.25, 0.5], ["Si", "2c", 0.25, 0.25, 0.8767]], "relaxed_in": "r²SCAN", "starting_structure": "a calculated one from the Open Quantum Materials Database"}, "values": {"mean_charges_e": {"Ba": 1.29, "Au": -0.95, "Ga": 0.32, "Si": 0.3}, "charges_of_unlike_sites_e": {"Au1": -0.77, "Au2": -1.13}, "mean_basin_volumes_Å3": {"Ba": 24.4, "Au": 25.4, "Ga": 17.4, "Si": 17.0}}, "ground_state": {"method": "r²SCAN", "program": "our DFT code", "energy_above_hull_meV_per_atom": 21, "magnetic_order": "none"}, "run_times": {"this_property": ["Our DFT code, r²SCAN single point with Bader charges (10 atoms, 384 k-points): 28 s on 4 vCPUs (AMD EPYC)."]}}